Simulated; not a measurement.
{"series": "Competing phases: rutile TiO₂ with 4 M for Ti and 4 Sb for Ti in 8 formula units, in the lowest arrangement found, stress-free", "what_changes": "M", "about": "These values are gathered from the members' own records, and the series may have further members that aren't given here. A pair of members is compared in the methods that have both. The methods disagree on it if two put it in opposite orders, each by more than any stated margin, and it's otherwise too close to tell if one is within that margin. Signs are counted likewise. A percentage is null where the mean size is within the margin. Agreement between methods doesn't show that they're right.", "quantities": [{"quantity": "the anatase phase's energy over the rutile one's, in meV per formula unit", "methods_and_checks": ["DFT in VASP at 0 K, in small ordered cells, from structures that the learned potential PET-MAD proposed. Each functional has its own relaxations, but for HSE06, which is on the r²SCAN+rVV10 structures. Of the checks against measurements that bear on such cells, r²SCAN+rVV10 passed none and missed 1, as the members' records say. A doped cell is one arrangement in one shape of cell, either of which can decide the sign of a change. Every method here puts undoped anatase, brookite and α-PbO₂-type TiO₂ below rutile, though all three are measured to lie above it."], "members": [{"member": "Al", "note": "As the cell repeats, its added Al and Sb atoms form an endless network of sites under 4.7 Å apart.", "r²SCAN+rVV10": 249.3, "PBEsol": 180.7, "LDA": 227.0, "HSE06": 159.1}, {"member": "Ga", "note": "As the cell repeats, its added Ga and Sb atoms form an endless network of sites under 4.7 Å apart.", "r²SCAN+rVV10": 273.4, "PBEsol": 191.1, "LDA": 242.1, "HSE06": 173.6}, {"member": "In", "note": "As the cell repeats, its added In and Sb atoms form an endless network of sites under 4.7 Å apart.", "r²SCAN+rVV10": 277.8, "PBEsol": 190.8, "LDA": 237.2, "HSE06": 156.4}, {"member": "Sc", "note": "As the cell repeats, its added Sb and Sc atoms form an endless network of sites under 4.7 Å apart.", "r²SCAN+rVV10": 183.9, "PBEsol": 107.0, "LDA": 146.9, "HSE06": 89.9}], "agreement": {"margin": 1.5, "all methods": {"on_each_member's_sign": {"agree": 4, "disagree": 0}, "on_each_pair's_order": {"agree": 4, "disagree": 2}}, "PBEsol against r²SCAN+rVV10": {"on_each_member's_sign": {"agree": 4, "disagree": 0}, "on_each_pair's_order": {"agree": 5, "disagree": 0, "too_close_to_tell": 1}, "mean_difference": -78.7, "mean_absolute_difference_as_percent_of_the_mean_size": 32.0, "mean_absolute_difference_in_changes_between_members_as_percent_of_their_mean_size": 19.8}, "LDA against r²SCAN+rVV10": {"on_each_member's_sign": {"agree": 4, "disagree": 0}, "on_each_pair's_order": {"agree": 5, "disagree": 1}, "mean_difference": -32.8, "mean_absolute_difference_as_percent_of_the_mean_size": 13.3, "mean_absolute_difference_in_changes_between_members_as_percent_of_their_mean_size": 19.8}, "HSE06 against r²SCAN+rVV10": {"on_each_member's_sign": {"agree": 4, "disagree": 0}, "on_each_pair's_order": {"agree": 4, "disagree": 2}, "mean_difference": -101.0, "mean_absolute_difference_as_percent_of_the_mean_size": 41.2, "mean_absolute_difference_in_changes_between_members_as_percent_of_their_mean_size": 32.5}}}, {"quantity": "the α-PbO₂-type phase's energy over the rutile one's, in meV per formula unit", "methods_and_checks": ["DFT in VASP at 0 K, in small ordered cells, from structures that the learned potential PET-MAD proposed. Each functional has its own relaxations, but for HSE06, which is on the r²SCAN+rVV10 structures. Of the checks against measurements that bear on such cells, r²SCAN+rVV10 passed none and missed 1, as the members' records say. A doped cell is one arrangement in one shape of cell, either of which can decide the sign of a change. Every method here puts undoped anatase, brookite and α-PbO₂-type TiO₂ below rutile, though all three are measured to lie above it."], "members": [{"member": "Al", "note": "As the cell repeats, its added Al and Sb atoms form an endless network of sites under 4.7 Å apart.", "r²SCAN+rVV10": 11.6, "PBEsol": 13.1, "LDA": 1.5, "HSE06": 28.5}, {"member": "Ga", "note": "As the cell repeats, its added Ga and Sb atoms form an endless network of sites under 4.7 Å apart.", "r²SCAN+rVV10": 39.5, "PBEsol": 38.9, "LDA": 30.9, "HSE06": 55.8}, {"member": "In", "note": "As the cell repeats, its added In and Sb atoms form an endless network of sites under 4.7 Å apart.", "r²SCAN+rVV10": -19.2, "PBEsol": -16.4, "LDA": -15.6, "HSE06": -8.2}, {"member": "Sc", "note": "As the cell repeats, its added Sb and Sc atoms form an endless network of sites under 4.7 Å apart.", "r²SCAN+rVV10": -18.0, "PBEsol": -9.8, "LDA": -15.4, "HSE06": -7.8}], "agreement": {"margin": 1.5, "all methods": {"on_each_member's_sign": {"agree": 3, "disagree": 0, "too_close_to_tell": 1}, "on_each_pair's_order": {"agree": 5, "disagree": 0, "too_close_to_tell": 1}}, "PBEsol against r²SCAN+rVV10": {"on_each_member's_sign": {"agree": 4, "disagree": 0}, "on_each_pair's_order": {"agree": 5, "disagree": 0, "too_close_to_tell": 1}, "mean_difference": 2.97, "mean_absolute_difference_as_percent_of_the_mean_size": 14.8, "mean_absolute_difference_in_changes_between_members_as_percent_of_their_mean_size": 13.5}, "LDA against r²SCAN+rVV10": {"on_each_member's_sign": {"agree": 3, "disagree": 0, "too_close_to_tell": 1}, "on_each_pair's_order": {"agree": 5, "disagree": 0, "too_close_to_tell": 1}, "mean_difference": -3.13, "mean_absolute_difference_as_percent_of_the_mean_size": 28.2, "mean_absolute_difference_in_changes_between_members_as_percent_of_their_mean_size": 25.4}, "HSE06 against r²SCAN+rVV10": {"on_each_member's_sign": {"agree": 4, "disagree": 0}, "on_each_pair's_order": {"agree": 5, "disagree": 0, "too_close_to_tell": 1}, "mean_difference": 13.6, "mean_absolute_difference_as_percent_of_the_mean_size": 61.6, "mean_absolute_difference_in_changes_between_members_as_percent_of_their_mean_size": 12.3}}}]}